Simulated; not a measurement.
{"material": "amorphous Al₀.₉Mg₀.₁O₁.₄₅ on Ge", "family": "amorphous insulators on silicon, germanium and other cubic channels", "design": {"channel": "Ge", "host": "Al", "guest": "Mg", "share": 0.1, "nitrogen": 0}, "what": "one periodic stack of amorphous Al₀.₉Mg₀.₁O₁.₄₅ and Ge(001), with two interfaces", "formula": "Al56Mg6Ge88O106", "method": "A stack is periodic, with two abrupt interfaces on Ge(001), and has no native oxide, interlayer, hydrogen or fixed charge. The insulator has just enough extra anions to take the electrons of the faces' cut bonds. The insulator was melted and quenched between the faces by the learned potential PET-MAD, with every mass set to 25 u, under restraints that keep the channel whole, its back bonds free of anions, the anions apart and the film unpolarised. Then r²SCAN relaxed it for up to about eight steps at one k-point, with the channel's inner planes held, and lined up the two sides by the potentials at their atoms. The insulator's edges are medians over 6 cells of the glass alone, which PET-MAD quenched and r²SCAN relaxed. They are from PBE0 with 1/ε∞ of exact exchange, in one snapshot of PET-MAD's zero-point and 300 K vibrations. The channel's edges are HSE06's at r²SCAN's lattice, with the valence edge raised as spin–orbit coupling raises r²SCAN's. The code is our DFT code, but for the channel's lattice and spin–orbit shift and the glass's ε∞, which are VASP's.", "check_against_measurements": {"summary": "This method failed its check, against internal photoemission from one group on 12 channels and photoemission from seven groups on silicon. Between channels, a change in the insulator's conduction edge over the channel's valence edge was 0.68 eV off (root mean square), where 0.5 was allowed and predicting no change gives 0.70. A change of insulator was 0.69 eV off for electrons, against 0.64, and 0.87 for holes, against 0.92. Without silica, both were about twice as far off as predicting no change. Against internal photoemission, the conduction edges of insulators other than silica lay 0.5 eV too low on silicon, on average, and 0.5 eV too high on germanium. Barriers for holes were 0.7 eV too high on average, and Al₂O₃'s and HfO₂'s on silicon 0.9 to 2.3 eV too high. Nine of the alloy channels weren't compared, SiGe among them. The channel's gap, which the barrier for electrons subtracts, is unchecked, as are the density, the permittivity and the bonds.", "properties": {}}, "caveats": ["The potential feels no long-range field, and it sets where the ions near the interface end up, and so the interface's dipole. Melting eight pairs again in r²SCAN moved their mean barriers by up to 0.7 eV, and the standard errors leave that out.", "A stack has a gap if r²SCAN gives it over 0.3 eV at its one k-point. The others are averaged in, and the mean is unsound if they are the majority.", "By our own rule, a cell is partly crystallised if its cations' strongest Bragg peak is over half a perfect crystal's. Glassy ones have 0.15 to 0.4 of it, and some lie between.", "The hybrid's gaps of these glasses can miss those of real films by about 2 eV either way. Silica's is 9.9 eV against a measured 8.9 (Afanas'ev and Stesmans, 2000)."], "against_photoemission": "This very pair wasn't compared. In the check's Al₂O₃ on Ge, the insulator's conduction edge over the channel's valence edge is 0.58 eV above one group's measured value, and the barrier for holes is 0.48 eV above what follows from that group's gap of the insulator. This design may miss by another amount.", "this_stack": {"electron_barrier_ev": 3.211, "hole_barrier_ev": 3.255, "r2scan_gap_at_one_k_point_ev": 0.665}, "mean_of_all_stacks": {"electron_barrier_ev": 2.926, "hole_barrier_ev": 3.541, "percent_with_a_gap": 90.0}, "partly_crystallised": false, "strongest_bragg_peak_of_the_cations": 0.138, "mean_atom_of_the_channel_faces": {"bonds_to_insulator_anions": 2.0, "bonds_to_insulator_cations": 0.188, "bonds_along_the_face": 0.0, "share_with_under_four_bonds": 0.062}, "largest_force_left_ev_angstrom": 0.091, "quench_ps": 13.8, "structure_from_learned_potential": {"lattice_angstrom": [[11.361, 0.0, 0.0], [0.0, 11.361, 0.0], [0.0, 0.0, 32.147]], "sites_fractional": [["Ge", 0.0311, 0.031, 0.4377], ["Ge", 0.2426, 0.2689, 0.4288], ["Ge", 0.9761, 0.5451, 0.4419], ["Ge", 0.2798, 0.7873, 0.4457], ["Ge", 0.5419, 0.0243, 0.4431], ["Ge", 0.7544, 0.2516, 0.4418], ["Ge", 0.5179, 0.546, 0.4418], ["Ge", 0.7453, 0.751, 0.4583], ["Ge", 0.1163, 0.4137, 0.3957], ["Ge", 0.3876, 0.1283, 0.3988], ["Ge", 0.133, 0.8764, 0.3983], ["Ge", 0.3835, 0.6509, 0.3959], ["Ge", 0.6292, 0.391, 0.4012], ["Ge", 0.8821, 0.1366, 0.3954], ["Ge", 0.6425, 0.8717, 0.4002], ["Ge", 0.8501, 0.6519, 0.3947], ["Ge", 0.0087, 0.2634, 0.3533], ["Ge", 0.2561, 0.0047, 0.3545], ["Ge", 0.0004, 0.7545, 0.3545], ["Ge", 0.2599, 0.515, 0.3535], ["Ge", 0.5071, 0.2584, 0.3554], ["Ge", 0.7555, 0.0039, 0.3544], ["Ge", 0.5111, 0.7638, 0.3523], ["Ge", 0.7518, 0.5041, 0.3532], ["Ge", 0.125, 0.125, 0.3092], ["Ge", 0.375, 0.375, 0.3092], ["Ge", 0.125, 0.625, 0.3092], ["Ge", 0.375, 0.875, 0.3092], ["Ge", 0.625, 0.125, 0.3092], ["Ge", 0.875, 0.375, 0.3092], ["Ge", 0.625, 0.625, 0.3092], ["Ge", 0.875, 0.875, 0.3092], ["Ge", 0.0, 0.0, 0.2651], ["Ge", 0.25, 0.25, 0.2651], ["Ge", 0.0, 0.5, 0.2651], ["Ge", 0.25, 0.75, 0.2651], ["Ge", 0.5, 0.0, 0.2651], ["Ge", 0.75, 0.25, 0.2651], ["Ge", 0.5, 0.5, 0.2651], ["Ge", 0.75, 0.75, 0.2651], ["Ge", 0.125, 0.375, 0.2209], ["Ge", 0.375, 0.125, 0.2209], ["Ge", 0.125, 0.875, 0.2209], ["Ge", 0.375, 0.625, 0.2209], ["Ge", 0.625, 0.375, 0.2209], ["Ge", 0.875, 0.125, 0.2209], ["Ge", 0.625, 0.875, 0.2209], ["Ge", 0.875, 0.625, 0.2209], ["Ge", 0.0, 0.25, 0.1767], ["Ge", 0.25, 0.0, 0.1767], ["Ge", 0.0, 0.75, 0.1767], ["Ge", 0.25, 0.5, 0.1767], ["Ge", 0.5, 0.25, 0.1767], ["Ge", 0.75, 0.0, 0.1767], ["Ge", 0.5, 0.75, 0.1767], ["Ge", 0.75, 0.5, 0.1767], ["Ge", 0.125, 0.125, 0.1325], ["Ge", 0.375, 0.375, 0.1325], ["Ge", 0.125, 0.625, 0.1325], ["Ge", 0.375, 0.875, 0.1325], ["Ge", 0.625, 0.125, 0.1325], ["Ge", 0.875, 0.375, 0.1325], ["Ge", 0.625, 0.625, 0.1325], ["Ge", 0.875, 0.875, 0.1325], ["Ge", 0.0054, 0.9945, 0.0887], ["Ge", 0.2513, 0.2514, 0.0891], ["Ge", 0.0006, 0.4972, 0.0865], ["Ge", 0.2474, 0.7552, 0.0901], ["Ge", 0.5081, 0.9959, 0.0881], ["Ge", 0.7488, 0.2514, 0.0845], ["Ge", 0.5081, 0.4911, 0.0882], ["Ge", 0.752, 0.7508, 0.087], ["Ge", 0.1396, 0.3824, 0.0432], ["Ge", 0.3747, 0.1178, 0.0491], ["Ge", 0.1242, 0.8672, 0.0418], ["Ge", 0.3861, 0.6347, 0.054], ["Ge", 0.6167, 0.3679, 0.0355], ["Ge", 0.8906, 0.1261, 0.046], ["Ge", 0.6412, 0.8845, 0.041], ["Ge", 0.8654, 0.6153, 0.0423], ["Ge", 0.0341, 0.2353, 0.0032], ["Ge", 0.248, 0.0063, 0.0023], ["Ge", 0.0069, 0.7254, 0.0004], ["Ge", 0.2652, 0.5285, 0.006], ["Ge", 0.4832, 0.2241, 0.995], ["Ge", 0.7943, 0.9892, 0.9979], ["Ge", 0.5079, 0.7481, 0.0067], ["Ge", 0.722, 0.5206, 0.9923], ["Mg", 0.8942, 0.1216, 0.5215], ["O", 0.6384, 0.1463, 0.4422], ["O", 0.6691, 0.3709, 0.8508], ["Al", 0.2662, 0.5538, 0.7601], ["O", 0.477, 0.4128, 0.6869], ["O", 0.2743, 0.6417, 0.715], ["Al", 0.57, 0.4791, 0.6508], ["Al", 0.7459, 0.7131, 0.5828], ["O", 0.1917, 0.2057, 0.8996], ["O", 0.1239, 0.1603, 0.4478], ["Mg", 0.8749, 0.6914, 0.8632], ["O", 0.1081, 0.4936, 0.9113], ["O", 0.5934, 0.8266, 0.7722], ["O", 0.482, 0.6059, 0.6332], ["O", 0.3766, 0.4552, 0.7743], ["O", 0.6807, 0.5628, 0.6754], ["O", 0.164, 0.1483, 0.9889], ["Al", 0.6225, 0.9138, 0.8146], ["O", 0.5988, 0.8366, 0.8599], ["Al", 0.2616, 0.7279, 0.5397], ["O", 0.2263, 0.0929, 0.5205], ["O", 0.1435, 0.6188, 0.9883], ["O", 0.8747, 0.4022, 0.874], ["O", 0.7778, 0.0167, 0.5484], ["Al", 0.4478, 0.3374, 0.9028], ["Al", 0.8407, 0.561, 0.6666], ["Al", 0.881, 0.9309, 0.5764], ["Al", 0.0842, 0.1548, 0.867], ["Al", 0.7315, 0.4092, 0.9026], ["Al", 0.9566, 0.866, 0.9319], ["Al", 0.8263, 0.0663, 0.7797], ["Al", 0.8186, 0.9961, 0.8671], ["Al", 0.3783, 0.5101, 0.8274], ["Al", 0.1771, 0.8852, 0.8859], ["O", 0.1344, 0.6863, 0.5694], ["O", 0.2279, 0.7369, 0.9146], ["Al", 0.7869, 0.4265, 0.7434], ["Mg", 0.925, 0.2828, 0.6751], ["O", 0.2571, 0.8733, 0.6988], ["O", 0.087, 0.9371, 0.9266], ["Al", 0.8886, 0.3107, 0.8273], ["Al", 0.1546, 0.2148, 0.6952], ["O", 0.3529, 0.5222, 0.9612], ["O", 0.6292, 0.3545, 0.6223], ["O", 0.257, 0.3148, 0.4808], ["Al", 0.62, 0.1894, 0.6205], ["O", 0.1477, 0.0209, 0.8487], ["O", 0.6913, 0.0842, 0.875], ["Al", 0.634, 0.1482, 0.9205], ["O", 0.684, 0.072, 0.7526], ["O", 0.4432, 0.0042, 0.7308], ["O", 0.6614, 0.4697, 0.7691], ["O", 0.4722, 0.1708, 0.6368], ["Mg", 0.5172, 0.3757, 0.7515], ["Al", 0.4314, 0.0336, 0.6118], ["O", 0.7783, 0.9552, 0.8157], ["Al", 0.6519, 0.5025, 0.822], ["O", 0.2733, 0.0337, 0.6268], ["Al", 0.6617, 0.7286, 0.6766], ["O", 0.4379, 0.5346, 0.487], ["Al", 0.5041, 0.7392, 0.5982], ["O", 0.5257, 0.2133, 0.8862], ["O", 0.2788, 0.7185, 0.6389], ["O", 0.5883, 0.6215, 0.9806], ["O", 0.5054, 0.7411, 0.6976], ["O", 0.5422, 0.2472, 0.7946], ["O", 0.6554, 0.7807, 0.6228], ["O", 0.9156, 0.4305, 0.6425], ["O", 0.0234, 0.0135, 0.5731], ["O", 0.4038, 0.6879, 0.5558], ["Al", 0.286, 0.9898, 0.7344], ["O", 0.2444, 0.8859, 0.5405], ["O", 0.0625, 0.1558, 0.6527], ["Al", 0.1335, 0.7219, 0.6218], ["Al", 0.1169, 0.667, 0.8121], ["Al", 0.0115, 0.0267, 0.7305], ["Al", 0.1423, 0.7651, 0.7143], ["O", 0.3183, 0.0268, 0.9548], ["O", 0.6064, 0.0158, 0.6048], ["O", 0.1211, 0.8793, 0.627], ["O", 0.2674, 0.616, 0.8134], ["O", 0.1149, 0.5321, 0.7658], ["Al", 0.375, 0.7889, 0.9167], ["O", 0.4282, 0.8729, 0.6209], ["O", 0.0416, 0.2963, 0.8425], ["O", 0.7214, 0.1235, 0.6573], ["O", 0.0067, 0.5891, 0.8421], ["O", 0.3361, 0.8988, 0.8811], ["Al", 0.4407, 0.2607, 0.6806], ["O", 0.9315, 0.1107, 0.8823], ["O", 0.4386, 0.0469, 0.5582], ["Al", 0.1141, 0.0373, 0.6224], ["O", 0.0573, 0.3235, 0.7135], ["Al", 0.011, 0.4421, 0.7445], ["O", 0.8924, 0.5169, 0.7177], ["Al", 0.1328, 0.6285, 0.9316], ["O", 0.6251, 0.6428, 0.4672], ["O", 0.576, 0.1239, 0.9702], ["O", 0.7953, 0.0538, 0.9477], ["O", 0.8655, 0.8577, 0.8883], ["O", 0.5377, 0.0043, 0.4979], ["O", 0.5896, 0.4754, 0.5477], ["O", 0.6602, 0.894, 0.6904], ["Al", 0.6574, 0.3563, 0.5664], ["Mg", 0.9927, 0.6563, 0.5349], ["O", 0.7211, 0.6125, 0.855], ["O", 0.8057, 0.2452, 0.4931], ["O", 0.7408, 0.2651, 0.9248], ["O", 0.8749, 0.7824, 0.5611], ["O", 0.1576, 0.0827, 0.7255], ["O", 0.1068, 0.8038, 0.8438], ["O", 0.5177, 0.5801, 0.8286], ["Mg", 0.3606, 0.9922, 0.8327], ["O", 0.016, 0.8915, 0.7052], ["Al", 0.1231, 0.981, 0.5312], ["Al", 0.7182, 0.1684, 0.7107], ["Al", 0.6088, 0.0542, 0.5481], ["O", 0.5628, 0.4339, 0.9227], ["O", 0.9964, 0.713, 0.9432], ["Al", 0.5232, 0.5988, 0.5279], ["O", 0.6247, 0.2046, 0.5639], ["O", 0.8936, 0.8706, 0.9837], ["O", 0.0054, 0.6579, 0.4758], ["O", 0.8573, 0.9205, 0.6318], ["Al", 0.1134, 0.9184, 0.8046], ["O", 0.78, 0.5088, 0.9431], ["O", 0.26, 0.9503, 0.7853], ["Al", 0.5408, 0.8757, 0.7262], ["O", 0.0504, 0.7, 0.6676], ["O", 0.3666, 0.4183, 0.8691], ["O", 0.4183, 0.8091, 0.9692], ["O", 0.0084, 0.9962, 0.4924], ["Al", 0.5354, 0.1159, 0.7636], ["O", 0.5172, 0.0316, 0.8117], ["O", 0.8821, 0.1104, 0.7258], ["O", 0.2405, 0.7, 0.4872], ["O", 0.4793, 0.6738, 0.9042], ["O", 0.3493, 0.9178, 0.4656], ["O", 0.8223, 0.72, 0.6794], ["Al", 0.2621, 0.1678, 0.9426], ["O", 0.9077, 0.4243, 0.4653], ["Al", 0.2818, 0.8796, 0.6435], ["O", 0.108, 0.7703, 0.768], ["Al", 0.3589, 0.9889, 0.5165], ["Al", 0.5806, 0.6899, 0.8615], ["O", 0.7964, 0.194, 0.8129], ["O", 0.0194, 0.2481, 0.5239], ["O", 0.9888, 0.0021, 0.7841], ["Al", 0.1541, 0.2184, 0.5015], ["O", 0.8994, 0.3945, 0.7813], ["O", 0.3831, 0.2703, 0.952], ["Al", 0.9345, 0.8179, 0.6683], ["Al", 0.704, 0.9628, 0.6444], ["Al", 0.0263, 0.4482, 0.87], ["O", 0.5509, 0.213, 0.7166], ["O", 0.9733, 0.4904, 0.5467], ["Al", 0.8884, 0.4638, 0.5909], ["Al", 0.4901, 0.5591, 0.9405], ["O", 0.2986, 0.2466, 0.6942], ["O", 0.815, 0.5933, 0.6065], ["O", 0.9711, 0.2606, 0.9554], ["Al", 0.912, 0.3656, 0.5166], ["O", 0.8117, 0.3557, 0.5624], ["Al", 0.3853, 0.6612, 0.6753], ["Al", 0.8708, 0.1817, 0.9269], ["O", 0.7745, 0.3115, 0.7082], ["O", 0.6144, 0.7082, 0.554], ["Al", 0.6278, 0.2133, 0.8393]]}, "structure_after_r2scan": {"lattice_angstrom": [[11.361, 0.0, 0.0], [0.0, 11.361, 0.0], [0.0, 0.0, 32.147]], "sites_fractional": [["Ge", 0.0187, 0.0166, 0.4364], ["Ge", 0.2316, 0.254, 0.437], ["Ge", 0.9615, 0.5225, 0.4458], ["Ge", 0.2729, 0.764, 0.4471], ["Ge", 0.5455, 0.008, 0.4439], ["Ge", 0.7443, 0.2358, 0.4385], ["Ge", 0.5269, 0.5399, 0.4397], ["Ge", 0.7508, 0.7423, 0.4592], ["Ge", 0.1158, 0.4039, 0.3986], ["Ge", 0.3811, 0.1207, 0.4013], ["Ge", 0.1319, 0.8668, 0.3996], ["Ge", 0.385, 0.6428, 0.3965], ["Ge", 0.6275, 0.3827, 0.4003], ["Ge", 0.8796, 0.1292, 0.394], ["Ge", 0.6466, 0.8602, 0.3963], ["Ge", 0.8558, 0.6444, 0.3932], ["Ge", 0.0075, 0.2598, 0.3538], ["Ge", 0.2522, 0.9998, 0.3555], ["Ge", 0.0012, 0.7515, 0.3535], ["Ge", 0.2558, 0.5103, 0.3546], ["Ge", 0.5016, 0.2519, 0.3563], ["Ge", 0.7524, 0.0009, 0.3528], ["Ge", 0.5072, 0.7588, 0.3516], ["Ge", 0.749, 0.5006, 0.3529], ["Ge", 0.125, 0.125, 0.3092], ["Ge", 0.375, 0.375, 0.3092], ["Ge", 0.125, 0.625, 0.3092], ["Ge", 0.375, 0.875, 0.3092], ["Ge", 0.625, 0.125, 0.3092], ["Ge", 0.875, 0.375, 0.3092], ["Ge", 0.625, 0.625, 0.3092], ["Ge", 0.875, 0.875, 0.3092], ["Ge", 0.0, 0.0, 0.2651], ["Ge", 0.25, 0.25, 0.2651], ["Ge", 0.0, 0.5, 0.2651], ["Ge", 0.25, 0.75, 0.2651], ["Ge", 0.5, 0.0, 0.2651], ["Ge", 0.75, 0.25, 0.2651], ["Ge", 0.5, 0.5, 0.2651], ["Ge", 0.75, 0.75, 0.2651], ["Ge", 0.125, 0.375, 0.2209], ["Ge", 0.375, 0.125, 0.2209], ["Ge", 0.125, 0.875, 0.2209], ["Ge", 0.375, 0.625, 0.2209], ["Ge", 0.625, 0.375, 0.2209], ["Ge", 0.875, 0.125, 0.2209], ["Ge", 0.625, 0.875, 0.2209], ["Ge", 0.875, 0.625, 0.2209], ["Ge", 0.0, 0.25, 0.1767], ["Ge", 0.25, 0.0, 0.1767], ["Ge", 0.0, 0.75, 0.1767], ["Ge", 0.25, 0.5, 0.1767], ["Ge", 0.5, 0.25, 0.1767], ["Ge", 0.75, 0.0, 0.1767], ["Ge", 0.5, 0.75, 0.1767], ["Ge", 0.75, 0.5, 0.1767], ["Ge", 0.125, 0.125, 0.1325], ["Ge", 0.375, 0.375, 0.1325], ["Ge", 0.125, 0.625, 0.1325], ["Ge", 0.375, 0.875, 0.1325], ["Ge", 0.625, 0.125, 0.1325], ["Ge", 0.875, 0.375, 0.1325], ["Ge", 0.625, 0.625, 0.1325], ["Ge", 0.875, 0.875, 0.1325], ["Ge", 0.0041, 0.9932, 0.0891], ["Ge", 0.2478, 0.2511, 0.09], ["Ge", 0.9975, 0.4958, 0.0869], ["Ge", 0.2468, 0.754, 0.0908], ["Ge", 0.5068, 0.9949, 0.0885], ["Ge", 0.746, 0.2501, 0.0853], ["Ge", 0.5065, 0.4902, 0.0886], ["Ge", 0.7496, 0.749, 0.0872], ["Ge", 0.1278, 0.3724, 0.043], ["Ge", 0.3653, 0.1122, 0.051], ["Ge", 0.1156, 0.8575, 0.0423], ["Ge", 0.3779, 0.6274, 0.0541], ["Ge", 0.6068, 0.3589, 0.0357], ["Ge", 0.8802, 0.118, 0.0467], ["Ge", 0.6297, 0.8743, 0.0403], ["Ge", 0.8553, 0.607, 0.0426], ["Ge", 0.0203, 0.2238, 0.0029], ["Ge", 0.2368, 0.9991, 0.006], ["Ge", 0.9967, 0.7139, 0.0021], ["Ge", 0.2525, 0.5188, 0.0085], ["Ge", 0.4687, 0.2124, 0.9959], ["Ge", 0.7852, 0.9759, 0.0004], ["Ge", 0.4976, 0.7349, 0.0054], ["Ge", 0.7105, 0.5088, 0.9923], ["Mg", 0.8598, 0.0869, 0.5199], ["O", 0.6249, 0.1357, 0.4295], ["O", 0.6439, 0.3415, 0.8515], ["Al", 0.2341, 0.5158, 0.7616], ["O", 0.4411, 0.3661, 0.6877], ["O", 0.2424, 0.6052, 0.7168], ["Al", 0.5341, 0.4346, 0.6523], ["Al", 0.7109, 0.6706, 0.5851], ["O", 0.1742, 0.1771, 0.8999], ["O", 0.1108, 0.1429, 0.4506], ["Mg", 0.8443, 0.6676, 0.863], ["O", 0.0802, 0.4712, 0.9128], ["O", 0.5661, 0.7884, 0.775], ["O", 0.4468, 0.5631, 0.6356], ["O", 0.3483, 0.4208, 0.7756], ["O", 0.646, 0.519, 0.6756], ["O", 0.1512, 0.1369, 0.9904], ["Al", 0.5954, 0.8801, 0.8163], ["O", 0.5775, 0.8047, 0.8622], ["Al", 0.2241, 0.6887, 0.5387], ["O", 0.1896, 0.0586, 0.5244], ["O", 0.1286, 0.6042, 0.9896], ["O", 0.8506, 0.3721, 0.8746], ["O", 0.7579, 0.9833, 0.5523], ["Al", 0.4293, 0.3141, 0.9036], ["Al", 0.8055, 0.5153, 0.6673], ["Al", 0.8522, 0.8906, 0.5796], ["Al", 0.0641, 0.128, 0.8681], ["Al", 0.7083, 0.3855, 0.9029], ["Al", 0.9361, 0.845, 0.9329], ["Al", 0.7987, 0.0316, 0.7811], ["Al", 0.7943, 0.9702, 0.8683], ["Al", 0.3515, 0.4792, 0.8279], ["Al", 0.1555, 0.8592, 0.8872], ["O", 0.1025, 0.6467, 0.5706], ["O", 0.2077, 0.7118, 0.9157], ["Al", 0.758, 0.3844, 0.7447], ["Mg", 0.8921, 0.2366, 0.6767], ["O", 0.2277, 0.8372, 0.6991], ["O", 0.0672, 0.9145, 0.9273], ["Al", 0.8657, 0.277, 0.8288], ["Al", 0.1236, 0.1704, 0.6954], ["O", 0.3391, 0.5016, 0.9643], ["O", 0.5982, 0.3112, 0.6244], ["O", 0.2321, 0.29, 0.4901], ["Al", 0.5923, 0.1464, 0.622], ["O", 0.1256, 0.9942, 0.8488], ["O", 0.668, 0.0572, 0.8773], ["Al", 0.6144, 0.1251, 0.9225], ["O", 0.6558, 0.0331, 0.7548], ["O", 0.4157, 0.9633, 0.7324], ["O", 0.6327, 0.4331, 0.7694], ["O", 0.4431, 0.1249, 0.6363], ["Mg", 0.4865, 0.3373, 0.7521], ["Al", 0.4075, 0.9889, 0.6085], ["O", 0.7505, 0.9231, 0.8181], ["Al", 0.6246, 0.4704, 0.8218], ["O", 0.2474, 0.9916, 0.6224], ["Al", 0.6291, 0.6852, 0.6784], ["O", 0.4392, 0.526, 0.4829], ["Al", 0.4688, 0.6941, 0.6007], ["O", 0.5044, 0.1876, 0.8881], ["O", 0.2496, 0.6791, 0.6407], ["O", 0.575, 0.6052, 0.9803], ["O", 0.4746, 0.6992, 0.7], ["O", 0.517, 0.2105, 0.7955], ["O", 0.6207, 0.7379, 0.6244], ["O", 0.8735, 0.3803, 0.6425], ["O", 0.9924, 0.9708, 0.5741], ["O", 0.3627, 0.646, 0.5584], ["Al", 0.2575, 0.9539, 0.7346], ["O", 0.1998, 0.8465, 0.5385], ["O", 0.0357, 0.1128, 0.6521], ["Al", 0.1049, 0.6823, 0.6233], ["Al", 0.0902, 0.6397, 0.8146], ["Al", 0.9791, 0.9835, 0.7315], ["Al", 0.1126, 0.7282, 0.7158], ["O", 0.304, 0.0092, 0.9578], ["O", 0.5792, 0.9714, 0.605], ["O", 0.0946, 0.8393, 0.6276], ["O", 0.2368, 0.5809, 0.8145], ["O", 0.0852, 0.4896, 0.7657], ["Al", 0.3553, 0.7634, 0.9164], ["O", 0.3989, 0.831, 0.6204], ["O", 0.0194, 0.2692, 0.8442], ["O", 0.6912, 0.0792, 0.6587], ["O", 0.9779, 0.5628, 0.8432], ["O", 0.3132, 0.8751, 0.8823], ["Al", 0.4105, 0.2126, 0.6811], ["O", 0.9099, 0.0853, 0.8831], ["O", 0.4216, 0.9931, 0.5529], ["Al", 0.0881, 0.996, 0.6217], ["O", 0.0279, 0.2812, 0.713], ["Al", 0.9824, 0.4006, 0.7441], ["O", 0.8623, 0.4725, 0.7174], ["Al", 0.1099, 0.6058, 0.9327], ["O", 0.6466, 0.6246, 0.4597], ["O", 0.5598, 0.1079, 0.9731], ["O", 0.7778, 0.0351, 0.9497], ["O", 0.8421, 0.833, 0.8904], ["O", 0.584, 0.9831, 0.4949], ["O", 0.5119, 0.4139, 0.5531], ["O", 0.6293, 0.8509, 0.6922], ["Al", 0.6131, 0.3158, 0.568], ["Mg", 0.9549, 0.6165, 0.5409], ["O", 0.6945, 0.5801, 0.8551], ["O", 0.7792, 0.2162, 0.4911], ["O", 0.7202, 0.2429, 0.9263], ["O", 0.8361, 0.7436, 0.5625], ["O", 0.1234, 0.04, 0.7262], ["O", 0.0835, 0.7761, 0.8459], ["O", 0.4909, 0.5493, 0.8284], ["Mg", 0.329, 0.9662, 0.8331], ["O", 0.9833, 0.8473, 0.707], ["Al", 0.0822, 0.946, 0.5305], ["Al", 0.6864, 0.1261, 0.7119], ["Al", 0.5951, 0.0133, 0.5487], ["O", 0.544, 0.411, 0.9236], ["O", 0.9777, 0.6941, 0.9458], ["Al", 0.4736, 0.5485, 0.5347], ["O", 0.5987, 0.1623, 0.5659], ["O", 0.8821, 0.8564, 0.9859], ["O", 0.9747, 0.6316, 0.4824], ["O", 0.8259, 0.8752, 0.6342], ["Al", 0.0872, 0.8885, 0.8059], ["O", 0.7616, 0.4883, 0.9426], ["O", 0.2322, 0.9164, 0.7856], ["Al", 0.5114, 0.8339, 0.7288], ["O", 0.02, 0.6596, 0.6684], ["O", 0.3433, 0.3904, 0.8704], ["O", 0.407, 0.7904, 0.9674], ["O", 0.9795, 0.9734, 0.4896], ["Al", 0.5072, 0.0769, 0.7653], ["O", 0.4885, 0.9954, 0.8134], ["O", 0.8525, 0.0702, 0.7263], ["O", 0.2213, 0.6677, 0.4848], ["O", 0.4549, 0.6447, 0.9041], ["O", 0.342, 0.8901, 0.4711], ["O", 0.7888, 0.6744, 0.6814], ["Al", 0.2466, 0.1473, 0.9432], ["O", 0.8878, 0.3982, 0.4652], ["Al", 0.2538, 0.8406, 0.6437], ["O", 0.0808, 0.7355, 0.7698], ["Al", 0.3098, 0.9516, 0.5201], ["Al", 0.5548, 0.6587, 0.8611], ["O", 0.7716, 0.1604, 0.8145], ["O", 0.985, 0.2143, 0.5254], ["O", 0.959, 0.9651, 0.7857], ["Al", 0.1246, 0.1901, 0.506], ["O", 0.8727, 0.3555, 0.7817], ["O", 0.3658, 0.2522, 0.9532], ["Al", 0.9008, 0.7719, 0.671], ["Al", 0.6725, 0.9184, 0.6461], ["Al", 0.0, 0.4226, 0.8712], ["O", 0.5213, 0.1693, 0.7172], ["O", 0.9444, 0.4484, 0.5492], ["Al", 0.8519, 0.4215, 0.5916], ["Al", 0.4739, 0.5368, 0.942], ["O", 0.2703, 0.1901, 0.6956], ["O", 0.7882, 0.5549, 0.6081], ["O", 0.9558, 0.2397, 0.9548], ["Al", 0.8792, 0.3334, 0.5163], ["O", 0.7637, 0.3361, 0.558], ["Al", 0.3531, 0.6219, 0.6778], ["Al", 0.8518, 0.1615, 0.9274], ["O", 0.7425, 0.2686, 0.7103], ["O", 0.5788, 0.6476, 0.5576], ["Al", 0.6039, 0.1838, 0.8405]]}, "definitions": "The barrier for holes is the channel's valence edge less the insulator's, and that for electrons is the insulator's conduction edge less the channel's. By our own rule, the glass's valence edge passes over one filled level for every 20 anions, which in oxides usually puts it 0.2 to 0.7 eV under the highest, and with nitrogen can put it further. Its conduction edge passes over up to as many empty levels that are spread over fewer than ten atoms.", "run_times": ["r²SCAN and HSE06 on the channel's crystal in our DFT code (8 atoms): 44 s on 16 vCPUs (Intel Xeon).", "melt, quench and vibrations of the glass with PET-MAD, 6 runs (125 atoms): 3,907 to 4,171 s each on 4 vCPUs (AMD EPYC).", "r²SCAN relaxation of the glass in our DFT code, 6 runs (125 atoms): 93 to 195 s each on 16 vCPUs (AMD EPYC).", "levels of the glass in our DFT code, once with HSE06 and twice with dielectric-dependent PBE0, 6 runs (125 atoms): 194 to 330 s each on 16 vCPUs (AMD EPYC).", "melt and quench of the insulator on the channel with PET-MAD, 10 runs (256 atoms): 741 to 1,658 s each on 16 vCPUs (AMD EPYC, Intel Xeon).", "r²SCAN relaxation of the stack in our DFT code, 10 runs (256 atoms): 198 to 446 s each on 16 vCPUs (AMD EPYC, Intel Xeon)."]}